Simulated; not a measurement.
{"formula": "AgBO2", "space_group": "C2/c", "property": "electric field gradients and quadrupole couplings", "method": {"name": "r²SCAN+rVV10", "program": "dft", "known_error": "In our tests on 74 crystals, 83 quadrupole couplings of various elements lay typically 10% from the measured ones, and within 25% four times in five, though small ones can be far off."}, "notes": ["The gradients are for atoms at rest. Vzz is the tensor's principal value of largest size. A coupling is the size of eQVzz/h, for the isotope's tabulated quadrupole moment Q (Stone, IAEA, INDC(NDS)-0833, 2021).", "The remaining notes are on the crystal's structure and ground state.", "r²SCAN+rVV10 puts Cu's and Ag's filled d levels too high, so such a compound's gap is typically 0.8 to 1.5 eV too narrow, and can close."], "caution": "Some of these results are doubtful; see the notes after them.", "structure": {"cell": {"a": 6.25, "b": 8.13, "c": 4.022, "beta": 110.76}, "sites": [["Ag", "4e", 0, 0.1245, 0.25], ["B", "4e", 0, 0.5022, 0.25], ["O", "8f", 0.1294, 0.4054, 0.5698]], "relaxed_in": "r²SCAN+rVV10", "starting_structure": "a calculated one from the Alexandria database"}, "values": {"sites": {"Ag": {"Vzz_1e21_V_per_m2": -13.2, "asymmetry": 0.8}, "B": {"Vzz_1e21_V_per_m2": -0.097, "asymmetry": 0.13, "Vzz_axis": "at 32° to its shortest bond (to O)", "isotope": "11B", "quadrupole_coupling_size_MHz": 0.095, "highest_NQR_line_MHz": 0.048}, "O": {"Vzz_1e21_V_per_m2": -6.8, "asymmetry": 0.08, "isotope": "17O", "quadrupole_coupling_size_MHz": 4.21, "highest_NQR_line_MHz": 1.26}}}, "ground_state": {"method": "r²SCAN+rVV10", "program": "dft", "energy_above_hull_meV_per_atom": 87, "magnetic_order": "none"}, "notes_on_the_results": {"notes": ["By Löwdin's projections, B's p orbital along the axis of Vzz holds 0.58 electrons, and the two across it 0.58 each on average. These counts move charge from anions to cations, so they compare only between sites with like neighbours, and to about 0.03 electron. In our tests an imbalance of under 0.2 electron followed the gradient poorly.", "Where the asymmetry is near 1, Vzz's sign and axis say little.", "The remaining notes are on the crystal's structure and ground state.", "Another structure of this formula, one from the Materials Project in space group Pbcn, lies 85 meV per atom below the crystal."]}, "run_times": {"this_property": ["r²SCAN+rVV10 single point with electric field gradients (8 atoms, 441 k-points): 10 s on 4 vCPUs (AMD EPYC).", "r²SCAN+rVV10 single point (8 atoms, 441 k-points): 21 s on 4 vCPUs (AMD EPYC).", "Together these used 2.1 vCPU-minutes."]}}